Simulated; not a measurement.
{"formula": "NbRhGe", "space_group": "F-43m", "property": "point defect", "of": {"defect": "Rh vacancy"}, "method": {"name": "HSE06 supercell at one k-point, with the atoms held where r²SCAN left them after a search in PBEsol, and corrected for its size", "program": "VASP 6.6.1, with our DFT code for the band gap and the permittivities, and pydefect 0.10.1 for the correction"}, "notes": ["The remaining notes are on the crystal's structure and ground state.", "In an intermetallic compound, boride, carbide or silicide of a transition metal, the gap in r²SCAN can be too wide as well as too narrow."], "caution": "Some of these results are doubtful; see the notes after them.", "structure": {"cell": {"a": 5.94}, "sites": [["Nb", "4a", 0, 0, 0], ["Rh", "4c", 0.25, 0.25, 0.25], ["Ge", "4b", 0.5, 0.5, 0.5]], "relaxed_in": "r²SCAN", "starting_structure": "a guess, made by putting other elements into a known structure and scaling its cell"}, "values": {"host_band_gap_eV": 1.34, "stable_charges": null, "transition_levels": [{"charges": "+1/0", "above_valence_band_eV": null, "below_conduction_band_eV": null}]}, "ground_state": {"method": "r²SCAN", "program": "our DFT code", "energy_above_hull_meV_per_atom": 7, "magnetic_order": "none"}, "notes_on_the_results": {"notes": ["Charges from +3 to −3 were calculated, in a supercell of 48 atoms whose images lie 10.3 Å apart. There, at one mean-value k-point, away from Γ, VASP relaxed 15 defect structures with PBEsol, and then, with r²SCAN, the best at each charge that the defect held. A relaxation stops, often at its first step in the second functional, once it is predicted to gain under 4 meV more in the first or 8 meV in the second, and that gain is counted. One that runs out of steps may have up to 50 meV left. The size correction (after Kumagai and Oba) uses a static permittivity of 29.", "VASP then ran HSE06 on four of the defect's structures and on the perfect cell, with the atoms held. Those are the states that were stable in r²SCAN or might become so, and the hybrid hasn't tested any other charge. The valence-band top is the perfect cell's highest level, moved by r²SCAN's step from its k-point to the true top, and the gap of 1.3 eV is HSE06's by our DFT code.", "At a charge of −1 it was run only without spin, between two states that have spin. So a lower state there may have been missed, and the level that skips it isn't settled.", "A charge of −2 isn't counted, since its last carriers are probably the band's own, which only so small a cell holds near the defect.", "A carrier is widely spread in the hybrid. In so small a cell its exchange with itself and the size correction then make its level too deep, so that isn't settled.", "As the Fermi level rises through the gap, the defect's charge seems to go from +1 to 0, then −2. (+1/0) isn't settled, and came out 1.10 eV above the valence-band top and 0.24 eV below the conduction-band bottom. (0/−2) isn't settled, and came out 1.13 eV above the valence-band top and 0.21 eV below the conduction-band bottom. It takes more than one electron at once, but there the charge −1 lies 0.01 eV higher, so near that a negative U isn't shown.", "Counting from the valence-band top, the study from r²SCAN's energies, in the same gap, has (+1/0) at 1.30 eV.", "At a charge of +1, its 4 nearest Nb (at first 2.57 Å away) move about 0.2 Å inwards, and its 4 nearest Ge (at first 2.57 Å away) move about 0.05 Å inwards. At a charge of 0, with one unpaired electron and 50% of the atoms' spin on four Nb, its 4 nearest Nb (at first 2.57 Å away) move about 0.25 Å inwards, and its 4 nearest Ge (at first 2.57 Å away) move about 0.05 Å inwards. At a charge of −2, with one unpaired electron and 59% of the atoms' spin on four Nb and two Rh, its 4 nearest Nb (at first 2.57 Å away) move about 0.3 Å inwards, and its 4 nearest Ge (at first 2.57 Å away) move about 0.05 Å inwards.", "At a charge of 0 and −2 a carrier has a wide orbital, which in so small a cell gains up to 0.16 eV too much by exchange with itself, so it may be bound that much less.", "This method has missed carriers that trap themselves on low-spin Co in its oxides, so it may miss one on Rh here, and a level near a band edge may in truth be deeper. That near the conduction-band bottom, and at so high a charge, (0/−2) may not lie in the gap at all, given the error of the correction for the cell's size.", "The remaining notes are on the crystal's structure and ground state.", "The crystal lies 7 meV per atom above another structure of this formula, one from the Materials Project in space group Pnma."], "on_the_method": {"known_error": "This sort of defect wasn't checked systematically, but donors' levels deeper than 0.1 eV were 0.3 eV from measured ones on average, and anion vacancies' 0.5 eV."}}, "run_times": {"this_property": ["Our DFT code, r²SCAN single point (3 atoms, 6×6×6 k-mesh): 5 s on 4 vCPUs (Intel Xeon).", "Our DFT code, HSE06 single point with band energies (3 atoms, 7×7×7 k-mesh, bands at 3 k-points): 23 s on 16 vCPUs (Intel Xeon).", "Our DFT code, r²SCAN single point with band energies (3 atoms, 7×7×7 k-mesh, bands at 4 k-points): 6 s on 4 vCPUs (Intel Xeon).", "Our DFT code, r²SCAN DFPT Γ-point phonons, permittivity and Born charges with their ground state (3 atoms, 432 k-points, 1,024-point k-mesh for the density and further k-points of its own for the field's response): 32 s on 4 vCPUs (Intel Xeon).", "pydefect, finite-size charge corrections, 19 runs: 1 to 3 s each on 4 vCPUs (AMD EPYC), summing to 40 s.", "Its runs, timed or not, include those on the perfect crystal, and the semilocal search for the defect's structures."]}}